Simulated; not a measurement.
{"conductor": "TaP (TaAs type)", "space_group": "I4_1md (109)", "shape": "a free-standing (112) film whose faces are the two unlike sides of one cut, with the upper ending in Ta", "atoms_in_the_bare_cut's_repeat": "Ta10P10", "nominal_thickness_nm_at_r²SCAN's_lattice": 1.09, "series": ["The (112) films of TaP (TaAs type) whose faces are the two unlike sides of one cut, with the upper ending in Ta", "Conductors' bare films of about 1.15 nm in thickness"], "about": "The ballistic conductance counts the channels that are open along the current, with the atoms at rest. It's the most that this perfect periodic structure could pass, with ideal contacts, and isn't a resistivity: a real line conducts far less once it's longer than a mean free path, and roughness can scatter its surface's states most.", "method": "Plane-wave PAW DFT in VASP, in r²SCAN, PBEsol, RPBE and PBEsol+SOC, at 450 eV, with the datasets P and Ta_pv, about 15 Å of vacuum and no dipole correction. The structure is r²SCAN's, and in PBEsol and RPBE it's scaled evenly to that method's own bulk volume, without being relaxed again. PBEsol+SOC adds spin–orbit coupling to PBEsol's converged potential, without further self-consistency. The self-consistent run, which gives the work function, has a Gaussian smearing of 0.06 eV, and k-points that span 60 Å or more. In its fixed potential we took the bands and their slopes at 130 k-points in r²SCAN. Our own script then continued each level linearly across its cell of that mesh, found the chemical potential at 300 K, and averaged the number of open channels over the electrons' energies. The bulk's values are calculated likewise, along the same direction, with our tests' finer mesh and shorter step, which may still leave them a few per cent too high. The nominal thickness is that of a layer that holds the conductor's atoms at the bulk's mean volume for an atom. The excess energy is at 0 K, over as much of the bulk crystal as its atoms make. 1 fΩ m² is 10⁻¹⁵ Ω m², and one quantum is 77.5 µS.", "structure_found_by": "It's a flat cut through the crystal. It keeps r²SCAN's bulk lattice along its plane, in the shortest repeat. PBEsol relaxed all its atoms, both as cut and from a shaken start with no symmetry. The shaken one ended no lower, to within 7 meV, so r²SCAN then relaxed the other. Longer repeats and other packings weren't searched, so it needn't be the lowest form, and a real film might reconstruct or break up. r²SCAN's relaxation has 0.1 eV of smearing, and k-points that span 40 Å or more. With those it also tried a start with parallel moments and one with mixed signs. The cell is 0.040 eV lower with moments, so it was relaxed again with them, and the other methods start from those. Each method's final run also started from larger moments, whose state is taken, with no further relaxation, if it's over 3 meV lower. Another magnetic order may be lower still.", "tests": "Our sums gave free electrons' exact conductance within 1% in one, two and three dimensions, but they can miscount at a node or a small gap, usually upwards, unless the mesh there is very fine. Several metals' bulk conductances are within about 1% of those that a second code, our DFT code, gave by another method, and CoSi's and CuAl2's within 3%. A finer mesh moved most tested bulks' by at most about 1%. In seven films, of Cu, Ru, Mo, NiAl, MoP, CoSi and NbAs, a cutoff of 600 eV, 5 Å more vacuum, denser k-points or a finer mesh for the bands moved r²SCAN's conductance by at most 1.1%, its excess energy by 0.4% and its work function by 0.03 eV (0.7%). ", "lab_check": "The conductance hasn't been checked against measurements. The work functions missed our check, on 24 clean faces of ten elements, in films of 1.5 nm or more, against Derry, Kern and Worth's recommended values (as arXiv:1902.07811 quotes them). On average r²SCAN's were 0.28 eV (5.9%) off, PBEsol's 0.20 eV (4.2%) and RPBE's 0.41 eV (8.7%), mostly too low, where our mark was 5%. Their changes between faces were 38 to 43% off, against a mark of 35%, though about 89% had the right sign.", "doubts": ["Some of these results are doubtful; see the notes after them."], "results": {"r²SCAN": {"ballistic_conductance_along": {"[1-10]": {"in_quanta_of_2e2_over_h_per_nm_of_width": 2.23, "per_area_of_the_cross_section_per_fOhm_m2": 0.159, "the_bulk's_per_fOhm_m2": 0.0516, "over_the_bulk's": 3.09, "quanta_with_the_chemical_potential_shifted_by_eV": {"-0.2": 1.17, "-0.1": 1.92, "+0.1": 2.34, "+0.2": 2.84}, "percent_in_the_up_spin": 47, "conductivity_over_the_bulk's_if_all_states_had_one_lifetime": 0.859}, "[11-1]": {"in_quanta_of_2e2_over_h_per_nm_of_width": 3.19, "per_area_of_the_cross_section_per_fOhm_m2": 0.227, "the_bulk's_per_fOhm_m2": 0.0304, "over_the_bulk's": 7.47, "quanta_with_the_chemical_potential_shifted_by_eV": {"-0.2": 1.75, "-0.1": 2.5, "+0.1": 3.25, "+0.2": 2.82}, "percent_in_the_up_spin": 44, "conductivity_over_the_bulk's_if_all_states_had_one_lifetime": 3.8}}, "density_of_states_at_the_chemical_potential_per_eV_and_atom_of_the_conductor": 0.544, "the_bulk's_density_of_states": 0.0328, "mean_of_the_two_faces'_work_functions_eV": 4.15, "excess_energy_eV_per_atom": 0.424, "excess_energy_per_nominal_surface_J_m2": 2.34, "moments_in_the_atoms'_spheres_muB": {"least": -0.01, "most": 0.45, "sum": 1.0}}, "PBEsol": {"lengths_scaled_by": 0.994, "ballistic_conductance_along": {"[1-10]": {"in_quanta_of_2e2_over_h_per_nm_of_width": 3.78, "per_area_of_the_cross_section_per_fOhm_m2": 0.271, "the_bulk's_per_fOhm_m2": 0.0516, "over_the_bulk's": 5.25, "quanta_with_the_chemical_potential_shifted_by_eV": {"-0.2": 3.7, "-0.1": 3.63, "+0.1": 3.24, "+0.2": 2.77}, "conductivity_over_the_bulk's_if_all_states_had_one_lifetime": 2.14}, "[11-1]": {"in_quanta_of_2e2_over_h_per_nm_of_width": 2.44, "per_area_of_the_cross_section_per_fOhm_m2": 0.175, "the_bulk's_per_fOhm_m2": 0.031, "over_the_bulk's": 5.65, "quanta_with_the_chemical_potential_shifted_by_eV": {"-0.2": 3.66, "-0.1": 3.38, "+0.1": 2.84, "+0.2": 3.45}, "conductivity_over_the_bulk's_if_all_states_had_one_lifetime": 2.59}}, "density_of_states_at_the_chemical_potential_per_eV_and_atom_of_the_conductor": 0.507, "the_bulk's_density_of_states": 0.0335, "mean_of_the_two_faces'_work_functions_eV": 4.21, "excess_energy_eV_per_atom": 0.454, "excess_energy_per_nominal_surface_J_m2": 2.54, "moments_in_the_atoms'_spheres_muB": "none"}, "RPBE": {"lengths_scaled_by": 1.0073, "ballistic_conductance_along": {"[1-10]": {"in_quanta_of_2e2_over_h_per_nm_of_width": 3.42, "per_area_of_the_cross_section_per_fOhm_m2": 0.242, "the_bulk's_per_fOhm_m2": 0.0509, "over_the_bulk's": 4.75, "quanta_with_the_chemical_potential_shifted_by_eV": {"-0.2": 3.05, "-0.1": 3.4, "+0.1": 3.07, "+0.2": 2.44}, "percent_in_the_up_spin": 48, "conductivity_over_the_bulk's_if_all_states_had_one_lifetime": 1.86}, "[11-1]": {"in_quanta_of_2e2_over_h_per_nm_of_width": 2.39, "per_area_of_the_cross_section_per_fOhm_m2": 0.169, "the_bulk's_per_fOhm_m2": 0.0306, "over_the_bulk's": 5.53, "quanta_with_the_chemical_potential_shifted_by_eV": {"-0.2": 3.4, "-0.1": 3.33, "+0.1": 2.86, "+0.2": 3.29}, "percent_in_the_up_spin": 48, "conductivity_over_the_bulk's_if_all_states_had_one_lifetime": 2.57}}, "density_of_states_at_the_chemical_potential_per_eV_and_atom_of_the_conductor": 0.535, "the_bulk's_density_of_states": 0.036, "mean_of_the_two_faces'_work_functions_eV": 3.98, "excess_energy_eV_per_atom": 0.375, "excess_energy_per_nominal_surface_J_m2": 2.04, "moments_in_the_atoms'_spheres_muB": {"least": -0.01, "most": 0.07, "sum": 0.12}}, "PBEsol+SOC": {"lengths_scaled_by": 0.994, "ballistic_conductance_along": {"[1-10]": {"in_quanta_of_2e2_over_h_per_nm_of_width": 3.51, "per_area_of_the_cross_section_per_fOhm_m2": 0.252, "the_bulk's_per_fOhm_m2": 0.0356, "over_the_bulk's": 7.06, "quanta_with_the_chemical_potential_shifted_by_eV": {"-0.2": 3.11, "-0.1": 3.47, "+0.1": 3.05, "+0.2": 2.69}, "conductivity_over_the_bulk's_if_all_states_had_one_lifetime": 3.62}, "[11-1]": {"in_quanta_of_2e2_over_h_per_nm_of_width": 2.25, "per_area_of_the_cross_section_per_fOhm_m2": 0.162, "the_bulk's_per_fOhm_m2": 0.0227, "over_the_bulk's": 7.13, "quanta_with_the_chemical_potential_shifted_by_eV": {"-0.2": 3.25, "-0.1": 3.17, "+0.1": 2.53, "+0.2": 2.59}, "conductivity_over_the_bulk's_if_all_states_had_one_lifetime": 4.16}}, "density_of_states_at_the_chemical_potential_per_eV_and_atom_of_the_conductor": 0.494, "the_bulk's_density_of_states": 0.0335}}, "agreement_on_the_conductance_per_area": {"[1-10]": {"range_across_methods_as_percent_of_their_mean": 48, "it_is": "above the bulk's in every method"}, "[11-1]": {"range_across_methods_as_percent_of_their_mean": 36, "it_is": "above the bulk's in every method"}}, "inside_the_film": {"about": "In r²SCAN. The shares of the conductance along [1-10] weigh each state by its projections on the atoms' spheres, which favour d orbitals.", "layers": 10, "spacings_of_the_top_layers_in_the_bulk_and_here_A": [[0.362, -0.055], [1.812, 1.971], [0.362, 0.466]], "percent_of_the_conductance_by_layer_from_the_top": [["Ta2", 30.2], ["P2", 2.3], ["Ta2", 14.6], ["P2", 1.2], ["Ta2", 11.5], ["P2", 1.0], ["Ta2", 10.1], ["P2", 0.8], ["Ta2", 26.0], ["P2", 2.3]]}, "structure_in_r²SCAN": {"repeat_A": [[4.702, 0.0, 0.0], [0.0, 6.1641, 0.0]], "currents'_directions": {"[1-10]": [1.0, 0.0, 0.0], "[11-1]": [0.0, -1.0, 0.0]}, "atoms_A": [["P", 1.084, 5.779, 7.439], ["P", 2.442, 2.697, 7.439], ["Ta", 3.481, 0.498, 7.985], ["Ta", 0.046, 3.58, 7.985], ["P", 3.541, 4.879, 9.689], ["P", -0.014, 1.797, 9.689], ["Ta", 1.179, 5.766, 10.027], ["Ta", 2.347, 2.684, 10.027], ["P", 1.178, 3.986, 11.882], ["P", 2.348, 0.904, 11.882], ["Ta", 3.535, 4.874, 12.219], ["Ta", -0.008, 1.791, 12.219], ["P", 3.505, 3.098, 13.994], ["P", 0.022, 0.016, 13.994], ["Ta", 1.168, 3.976, 14.46], ["Ta", 2.358, 0.894, 14.46], ["P", 1.205, 2.207, 16.43], ["P", 2.321, 5.289, 16.43], ["Ta", 3.579, 3.101, 16.375], ["Ta", -0.053, 0.019, 16.375]], "their_moments_muB": [0.0, 0.0, 0.03, 0.03, 0.0, 0.0, 0.0, 0.0, 0.0, 0.0, 0.0, 0.0, -0.01, -0.01, 0.02, 0.02, -0.01, -0.01, 0.44, 0.44]}, "notes_on_the_results": {"doubts": ["It has moments in r²SCAN, unlike the bulk in these runs. r²SCAN tends to overestimate a metal's moments, so they may be too large or spurious.", "The methods differ by over half on the largest moment, which is part of their spread."]}, "run_times": ["r²SCAN relaxation of a bulk crystal, in VASP, 2 runs (4 atoms): 54 to 181 s each on 16 vCPUs (AMD EPYC, Intel Xeon).", "r²SCAN bands of a bulk crystal, in VASP (4 atoms): 4,726 s on 32 vCPUs (Intel Xeon).", "PBEsol relaxation of a bulk crystal, in VASP, 2 runs (4 atoms): 17 to 97 s each on 16 vCPUs (AMD EPYC).", "PBEsol bands of a bulk crystal, in VASP (4 atoms): 1,688 s on 32 vCPUs (Intel Xeon).", "RPBE relaxation of a bulk crystal, in VASP, 2 runs (4 atoms): 16 to 93 s each on 16 vCPUs (AMD EPYC, Intel Xeon).", "RPBE bands of a bulk crystal, in VASP (4 atoms): 1,651 s on 32 vCPUs (Intel Xeon).", "PBEsol bands with spin–orbit coupling of a bulk crystal, in VASP (4 atoms): 15,539 s on 32 vCPUs (Intel Xeon).", "PBEsol relaxation of a film, in VASP, 2 runs (20 atoms): 391 to 626 s each on 32 vCPUs (AMD EPYC, Intel Xeon).", "r²SCAN relaxation of a film, in VASP, 2 runs (20 atoms): 878 to 2,896 s each on 32 vCPUs (Intel Xeon).", "r²SCAN single point of a film, in VASP, 3 runs (20 atoms): 998 to 1,407 s each on 32 vCPUs (AMD EPYC).", "r²SCAN bands of a film, in VASP (20 atoms): 4,042 s on 32 vCPUs (AMD EPYC).", "r²SCAN single point of a bulk crystal, in VASP (4 atoms): 467 s on 16 vCPUs (Intel Xeon).", "PBEsol bands of a film, in VASP (20 atoms): 1,639 s on 32 vCPUs (AMD EPYC).", "PBEsol single point of a film, in VASP (20 atoms): 549 s on 32 vCPUs (Intel Xeon).", "PBEsol single point of a bulk crystal, in VASP (4 atoms): 241 s on 16 vCPUs (AMD EPYC).", "RPBE bands of a film, in VASP (20 atoms): 3,594 s on 32 vCPUs (AMD EPYC).", "RPBE single point of a film, in VASP (20 atoms): 915 s on 32 vCPUs (Intel Xeon).", "RPBE single point of a bulk crystal, in VASP (4 atoms): 464 s on 16 vCPUs (AMD EPYC).", "PBEsol bands with spin–orbit coupling of a film, in VASP (20 atoms): 3,620 s on 32 vCPUs (AMD EPYC)."]}